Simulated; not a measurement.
{"formula": "Ba3Pt7Ag2", "space_group": "R-3m", "property": "electric field gradients and quadrupole couplings", "method": {"name": "r²SCAN", "program": "dft", "known_error": "These runs use's own PAW data, which differ from the ground state's."}, "notes": ["The gradients are for atoms at rest. Vzz is the tensor's principal value of largest size. A coupling is the size of eQVzz/h, for the isotope's tabulated quadrupole moment Q (Stone, IAEA, INDC(NDS)-0833, 2021). A site's number counts its element's sites in the structure's order.", "Spin–orbit coupling is left out, which can move the gradients at and beside Pt. In our tests it moved some heavy elements' by next to nothing, and Bi's in Bi₂Se₃ by over half."], "caution": "Some of these results are doubtful; see the notes after them.", "structure": {"cell": {"a": 5.619, "c": 27.349}, "sites": [["Ba", "3a", 0, 0, 0], ["Ba", "6c", 0, 0, 0.1402], ["Pt", "3b", 0, 0, 0.5], ["Pt", "18h", 0.1661, 0.8339, 0.2502], ["Ag", "6c", 0, 0, 0.3329]], "relaxed_in": "r²SCAN", "starting_structure": "a calculated one from the Alexandria database"}, "values": {"sites": {"Ba1": {"Vzz_1e21_V_per_m2": 8.3, "asymmetry": 0.0, "isotope": "137Ba", "quadrupole_coupling_size_MHz": 47.3, "highest_NQR_line_MHz": 23.7}, "Ba2": {"Vzz_1e21_V_per_m2": -0.08, "asymmetry": 0.0, "isotope": "137Ba", "quadrupole_coupling_size_MHz": 0.436, "highest_NQR_line_MHz": 0.218}, "Pt1": {"Vzz_1e21_V_per_m2": -25.6, "asymmetry": 0.0, "Vzz_axis": "along c"}, "Pt2": {"Vzz_1e21_V_per_m2": -25.2, "asymmetry": 0.53, "Vzz_axis": "at 44° to its shortest bond (to Ag)"}, "Ag": {"Vzz_1e21_V_per_m2": -13.7, "asymmetry": 0.0}}}, "ground_state": {"method": "r²SCAN", "program": "dft", "energy_above_hull_meV_per_atom": 0, "magnetic_order": "none"}, "notes_on_the_results": {"notes": ["By Löwdin's projections in the DFT code, Pt1's d orbitals hold 9.07 electrons, and dxy + dx²−y² − (dxz + dyz)/2 − dz² is +0.18, with z along the axis of Vzz; Pt2's d orbitals hold 9.11 electrons, and dxy + dx²−y² − (dxz + dyz)/2 − dz² is +0.17, with z along the axis of Vzz. These counts move charge from anions to cations, so they compare only between sites with like neighbours, and to about 0.03 electron. A positive imbalance makes Vzz more positive, but uneven p orbitals, which aren't counted, often outweigh it.", "The gradient at Pt1 and Pt2 is what is left of large parts that cancel.", "At Ba1, Ba2 and Ag, a coarser mesh of k-points may change the gradient by up to a quarter, or by 0.04 × 10²¹ V/m² where it is small.", "We haven't compared a gradient at Pt1 and Pt2 with measurement, so the known error doesn't cover it."]}, "run_times": {"this_property": ["r²SCAN single point with electric field gradients (12 atoms, 864 k-points): 2.1 min on 4 vCPUs (Intel Xeon).", "r²SCAN single point with electric field gradients on a coarser k-mesh as a check (12 atoms, 392 k-points): 83 s on 4 vCPUs (Intel Xeon).", "r²SCAN single point (12 atoms, 392 k-points): 36 s on 4 vCPUs (AMD EPYC).", "Together these used 17 vCPU-minutes."]}}